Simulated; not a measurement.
{"formula": "WS2", "space_group": "R3m", "property": "point defect", "of": {"defect": "S on W's site"}, "method": {"name": "HSE06 supercell at one k-point, with the atoms held where r²SCAN+rVV10 left them after a search in PBEsol, and corrected for its size", "program": "VASP 6.6.1, with our DFT code for the band gap and the permittivities, our DFT code for the step to the valence-band top, and pydefect 0.10.1 for the correction", "known_error": "This sort of defect wasn't checked systematically, but donors' levels deeper than 0.1 eV were 0.3 eV from measured ones on average, and anion vacancies' 0.5 eV. Any check of this hybrid's levels against measurement, here or in the notes, used r²SCAN's step from the supercell's highest filled level to the valence-band top. None was repeated with the hybrid's own step, which is used here. That step is calculated in our DFT code, and is taken to be the same in VASP."}, "notes": ["Only the nearest neighbours are listed, so longer bonds may be left out.", "The remaining notes are on the crystal's structure and ground state.", "The gap in r²SCAN+rVV10 is typically 20 to 30% too narrow, by our tests.", "With spin–orbit coupling a gap in r²SCAN+rVV10 is usually too narrow, so it needn't be nearer the real one than the gap without."], "values": {"host_band_gap_eV": 1.61, "stable_charges": [0, -1, -2], "transition_levels": [{"charges": "0/-1", "above_valence_band_eV": 0.75, "below_conduction_band_eV": 0.85}, {"charges": "-1/-2", "above_valence_band_eV": 1.35, "below_conduction_band_eV": 0.26}]}, "structure": {"cell": {"a": 3.172, "c": 18.714}, "sites": [["W", "3a", 0, 0, 0], ["S", "3a", 0, 0, 0.2499], ["S", "3a", 0, 0, 0.4168]], "relaxed_in": "r²SCAN+rVV10", "starting_structure": "a measured one from the Crystallography Open Database"}, "ground_state": {"method": "r²SCAN+rVV10", "program": "our DFT code", "energy_above_hull_meV_per_atom": 0, "magnetic_order": "none"}, "notes_on_the_results": {"notes": ["Charges from +2 to −4 were calculated, in a supercell of 48 atoms whose images lie 9.6 Å apart. There, at one mean-value k-point, away from Γ, VASP relaxed a range of defect structures with PBEsol, and then, with r²SCAN+rVV10, the best at each charge that the defect held. A relaxation stops, often at its first step in the second functional, once it is predicted to gain under 4 meV more in the first or 8 meV in the second, and that gain is counted. One that runs out of steps may have up to 50 meV left. The size correction (after Kumagai and Oba) uses a static permittivity of 5.5 to 13.4 by axis.", "VASP then ran HSE06 on five of the defect's structures and on the perfect cell, with the atoms held. Those are the states that were stable in r²SCAN or might become so, and the hybrid hasn't tested any other charge. The valence-band top is the perfect cell's highest level, moved by HSE06's own step from its k-point to the true top, and the gap of 1.6 eV is HSE06's by our DFT code. These values leave out spin–orbit coupling, which narrows the ground state's gap by 0.13 eV. The step from the perfect cell's highest filled level to the valence-band top is 0.62 eV, by two HSE06 runs in our DFT code on r²SCAN+rVV10's structures: the perfect supercell at its one k-point, and the crystal's own cell on a k-mesh. Having only one k-point shifts that level, usually downwards through the exact exchange, and counting the step from it cancels that error.", "As the Fermi level rises through the gap, the defect's charge goes from 0 to −1, then −2. (0/−1) lies 0.75 eV above the valence-band top and 0.85 eV below the conduction-band bottom. (−1/−2) lies 1.35 eV above the valence-band top and 0.26 eV below the conduction-band bottom. No positive state was found to be stable in the gap (though the crossing (+1/0) lies only 0.29 eV inside the valence band).", "At a charge of 0, it has 4 S at 2.30 Å and 2 W at 2.61 Å, where W had 6 S at 2.41 Å, and lies 0.8 Å off the site. At a charge of −1, with one unpaired electron and 65% of the atoms' spin on two W, it has 4 S at 2.30 Å and 2 W at 2.61 Å, where W had 6 S at 2.41 Å, and lies 0.7 Å off the site. At a charge of −2, it has 4 S at 2.29 to 2.33 Å and 2 W at 2.62 Å, where W had 6 S at 2.41 Å, and lies 0.7 Å off the site.", "That near the conduction-band bottom, and at so high a charge, (−1/−2) may not lie in the gap at all, given the error of the correction for the cell's size. Its structures include those of a second search, for the crystal's doping limits, which chooses its own starting structures and charges. That search found the best at a charge of +2. Such a structure was kept in place of the first search's only if r²SCAN+rVV10 put it over 0.05 eV lower, both with and without the size correction and the band edges' moves. At a charge of +2 the first search and these further runs gave structures of different spins, and there r²SCAN+rVV10, and not PBEsol, chose between them."]}, "run_times": {"this_property": ["Our DFT code, r²SCAN single point, 2 runs (3 atoms): 2 s (196 k-points) and 3 s (722 k-points) on 4 vCPUs (AMD EPYC).", "Our DFT code, r²SCAN single point with band energies, 3 runs (3 atoms): from 3 s (196 k-points, bands at 37 k-points) to 4 s (196 k-points, bands at 151 k-points) on 4 vCPUs (AMD EPYC), summing to 10 s.", "Our DFT code, HSE06 single point with band energies (3 atoms, 432 k-points, bands at 2 k-points): 15 s on 16 vCPUs (AMD EPYC).", "Our DFT code, r²SCAN DFPT Γ-point phonons, permittivity and Born charges with their ground state (3 atoms, 338 k-points, further k-points of its own for the field's response): 11 s on 4 vCPUs (AMD EPYC).", "pydefect, finite-size charge corrections, 51 runs: 1 to 2 s each on 4 vCPUs (AMD EPYC), summing to 1.7 min.", "Our DFT code, HSE06 single point of the perfect supercell for the step to the valence-band top (48 atoms, 1 k-point): 11 s on 16 vCPUs (Intel Xeon).", "Our DFT code, HSE06 single point with band edges for the step to the valence-band top (3 atoms, 324 k-points): 8 s on 16 vCPUs (Intel Xeon).", "A calculation may also rest on runs that weren't added for it.", "Its runs, timed or not, include those on the perfect crystal, and the semilocal search for the defect's structures."]}}